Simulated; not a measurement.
{"material": "Ru₂P on Ge(110)", "family": "metallic compounds on silicon and germanium", "design": {"semiconductor": "Ge", "face": "(110)", "contact": "Ru2P"}, "name": "Ru₂P on Ge(110)", "semiconductor": "Ge", "semiconductor_face": "(110)", "contact": "Ru2P", "contact_structure": "relaxed from COD 9009203", "contact_space_group": "Pnma", "spin": "none, so any magnetic order is left out", "terminating_element": null, "segregated_element": null, "method": "Periodic cells of alternating semiconductor and contact, each with two interfaces and its own orientation of the contact, which takes the strain. The learned potential PET-MAD chose each cell's endings and arrangement. Our DFT code then relaxed all but the semiconductor's middle in r²SCAN (PAW, 480 eV). A barrier joins r²SCAN's Fermi level to the bulk's HSE06 band edges through the electrostatic potential in that middle, with spin–orbit coupling in the valence edge. It and the interface energy are means of the cell's two interfaces. The interface energy is against the bulk semiconductor and the strained contact, whose strain energy is the learned potential's, at the chemical potentials given, which are in the middle of any range that is left free, and against the pure element for any added atoms. That with no reservoir has each cell at the potentials that favour it least, of those that the two crystals allow. A relaxation has settled once its forces are under 0.12 eV/Å and the next step promises under 0.03 eV, or once they are under 0.35 eV/Å and two steps have gained under 0.03 eV.", "check_against_measurements": {"summary": "This method failed its comparison with measurements on such contacts. Against published barriers of 12 compound contacts on Si and Ge, half of them sputtered nitrides and most with one reading, it was 0.30 eV off (root mean square). The difference between two contacts was 0.36 eV off, which is worse than the 0.26 eV of predicting none, and had the right sign in only 7 of 18 pairs that differ by 0.2 eV or more. Three of the nitrides, including the worst miss, had an amorphous layer at the interface, which the calculation lacks, but it fails without them too. SiGe and interface energies are unchecked. So these values are this method's, and aren't known to be a real contact's.", "properties": {}}, "known_limit": "In the comparison with measurements, six of the seven contacts on Ge whose electron barriers were calculated under 0.35 eV measure 0.49 to 0.60 eV. So a low calculated electron barrier on Ge, or a high one for holes, is probably not a real contact's.", "notes": ["every interface is clean and at 0 K; the search lets the outer 3 to 4 Å of each crystal mix, which for a reactive metal can take up most or all of the contact, as that may be only 11 Å thick", "the search is short and can miss the lowest arrangement, and the barriers have no image lowering or band bending", "the k-mesh is shifted to leave out the zone's centre, so states at a band's very edge aren't sampled; a negative barrier means that the Fermi level lies in the band, and its size is rough", "VASP supplied the band edges' small steps from the k-mesh to the true extrema, and the spin–orbit shift"], "caution": "Some of these results are doubtful; see the notes after them.", "electron_barrier_eV": 0.37, "hole_barrier_eV": 0.28, "hse06_band_gap_eV": 0.65, "interface_energy_J_per_m2": 0.57, "interface_energy_with_no_reservoir_J_per_m2": 0.63, "values_are": "means over the cells", "cells_without_a_result": 0, "barrier_standard_error_eV": 0.14, "barrier_standard_error_is": "from these cells' scatter", "chemical_potentials_against_the_elements_eV": {"Ge": 0.0, "Ru": -0.33, "P": -0.66}, "cells": [{"contact_face": "(001)", "contact_strains_percent": [4.0, -2.9], "area_angstrom2": 45.6, "formula": "Ge52P16Ru32", "electron_barrier_eV": 0.12, "hole_barrier_eV": 0.53, "interface_energy_J_per_m2": 0.44, "k_mesh": [4, 4, 1], "largest_force_eV_per_angstrom": 0.092, "relaxation_settled": true, "thickest_mixed_layer_angstrom": 0.0, "contact_atoms": 48, "contact_atoms_over_3.6_angstrom_from_the_semiconductors": 28, "structure_from_the_learned_potential": {"lattice_angstrom": [[4.013, 5.676, 0.0], [-4.013, 5.676, 0.0], [-0.011, -2.833, 39.844]], "species": ["Ru", "Ru", "P", "P", "Ru", "Ru", "P", "P", "Ru", "Ru", "Ru", "Ru", "Ge", "Ge", "Ge", "Ge", "Ge", "Ge", "Ge", "Ge", "Ge", "Ge", "Ge", "Ge", "Ge", "Ge", "Ge", "Ge", "Ge", "Ge", "Ge", "Ge", "Ge", "Ge", "Ge", "Ge", "Ge", "Ge", "Ge", "Ge", "Ge", "Ge", "Ge", "Ge", "Ge", "Ge", "Ge", "Ge", "Ge", "Ge", "Ge", "Ge", "Ge", "Ge", "Ge", "Ge", "Ge", "Ge", "Ge", "Ge", "Ge", "Ge", "Ge", "Ge", "Ru", "Ru", "Ru", "Ru", "P", "P", "Ru", "Ru", "P", "P", "Ru", "Ru", "Ru", "Ru", "P", "P", "Ru", "Ru", "Ru", "Ru", "P", "P", "Ru", "Ru", "Ru", "Ru", "P", "P", "Ru", "Ru", "Ru", "Ru", "P", "P", "Ru", "Ru"], "cartesian_positions_angstrom": [[0.004, 10.417, -15.777], [0.004, 4.742, -15.777], [-2.003, 3.418, -15.54], [2.01, 3.418, -15.54], [-2.002, 6.895, -15.22], [2.012, 6.895, -15.22], [-0.0, 0.413, -13.951], [-0.0, 6.089, -13.951], [0.003, 8.34, -13.818], [0.003, 2.664, -13.818], [2.008, 4.667, -13.653], [-2.005, 4.667, -13.653], [2.011, 8.022, -12.44], [-2.003, 8.022, -12.44], [0.002, 4.514, -12.104], [0.002, 10.189, -12.104], [2.009, 7.105, -10.106], [-2.003, 7.105, -10.106], [0.003, 5.69, -9.974], [0.003, 11.367, -9.975], [2.008, 8.503, -8.06], [-2.005, 8.503, -8.06], [0.002, 4.243, -8.01], [0.002, 9.919, -8.011], [-2.007, 7.095, -6.02], [2.007, 7.095, -6.02], [-4.013, 5.676, -6.02], [0.0, 5.676, -6.02], [0.0, 9.932, -4.013], [0.0, 4.257, -4.013], [-2.007, 8.514, -4.013], [-2.007, 2.838, -4.013], [-2.007, 7.095, -2.007], [2.007, 7.095, -2.007], [-4.013, 5.676, -2.007], [0.0, 5.676, -2.007], [0.0, 9.932, 0.0], [0.0, 4.257, 0.0], [-2.007, 8.514, 0.0], [-2.007, 2.838, 0.0], [-2.007, 7.095, 2.007], [2.007, 7.095, 2.007], [-4.013, 5.676, 2.007], [0.0, 5.676, 2.007], [0.0, 9.932, 4.013], [0.0, 4.257, 4.013], [-2.007, 8.514, 4.013], [-2.007, 2.838, 4.013], [-2.007, 7.095, 6.02], [2.007, 7.095, 6.02], [-4.013, 5.676, 6.02], [0.0, 5.676, 6.02], [-0.002, 4.241, 8.009], [-0.002, 9.916, 8.009], [2.004, 8.501, 8.06], [-2.009, 8.501, 8.061], [0.001, 11.365, 9.972], [0.001, 5.688, 9.971], [-2.005, 7.102, 10.103], [2.007, 7.102, 10.102], [-0.009, 10.192, 12.103], [-0.009, 4.516, 12.103], [2.001, 8.018, 12.437], [-2.013, 8.018, 12.437], [-2.015, 4.667, 13.651], [1.998, 4.667, 13.651], [-0.006, 2.665, 13.811], [-0.006, 8.34, 13.811], [-0.007, 0.413, 13.951], [-0.007, 6.088, 13.951], [-2.012, 6.894, 15.216], [2.001, 6.894, 15.216], [-2.011, 3.417, 15.538], [2.003, 3.417, 15.538], [-0.005, 4.742, 15.78], [-0.005, 10.418, 15.78], [-0.007, 2.097, 17.057], [-0.007, 7.773, 17.056], [-2.014, 6.335, 17.422], [2.0, 6.335, 17.422], [-2.014, 4.101, 17.68], [1.999, 4.101, 17.68], [-0.008, 5.649, 18.754], [-0.008, 11.325, 18.754], [-0.007, 3.408, 18.915], [-0.007, 9.084, 18.915], [-2.012, 7.621, 19.298], [2.001, 7.621, 19.298], [-2.012, 4.783, 20.54], [2.001, 4.783, 20.54], [-0.006, 6.241, 20.924], [-0.006, 0.566, 20.924], [-0.007, 2.808, 21.084], [-0.007, 8.483, 21.084], [-2.013, 6.938, 22.162], [2.0, 6.938, 22.162], [-2.013, 3.495, 22.415], [2.001, 3.495, 22.415], [-0.005, 4.927, 22.781], [-0.005, 10.603, 22.781]]}, "structure_relaxed_in_r2scan": {"lattice_angstrom": [[4.013, 5.676, 0.0], [-4.013, 5.676, 0.0], [-0.002, -2.849, 39.88]], "species": ["Ru", "Ru", "P", "P", "Ru", "Ru", "P", "P", "Ru", "Ru", "Ru", "Ru", "Ge", "Ge", "Ge", "Ge", "Ge", "Ge", "Ge", "Ge", "Ge", "Ge", "Ge", "Ge", "Ge", "Ge", "Ge", "Ge", "Ge", "Ge", "Ge", "Ge", "Ge", "Ge", "Ge", "Ge", "Ge", "Ge", "Ge", "Ge", "Ge", "Ge", "Ge", "Ge", "Ge", "Ge", "Ge", "Ge", "Ge", "Ge", "Ge", "Ge", "Ge", "Ge", "Ge", "Ge", "Ge", "Ge", "Ge", "Ge", "Ge", "Ge", "Ge", "Ge", "Ru", "Ru", "Ru", "Ru", "P", "P", "Ru", "Ru", "P", "P", "Ru", "Ru", "Ru", "Ru", "P", "P", "Ru", "Ru", "Ru", "Ru", "P", "P", "Ru", "Ru", "Ru", "Ru", "P", "P", "Ru", "Ru", "Ru", "Ru", "P", "P", "Ru", "Ru"], "cartesian_positions_angstrom": [[-0.0, 10.401, -15.705], [-0.0, 4.725, -15.705], [-2.007, 3.406, -15.548], [2.007, 3.406, -15.548], [-2.007, 6.891, -15.181], [2.006, 6.891, -15.181], [-0.0, 0.442, -13.926], [-0.0, 6.118, -13.926], [-0.0, 8.354, -13.774], [-0.0, 2.678, -13.774], [2.007, 4.626, -13.609], [-2.007, 4.626, -13.609], [2.006, 8.074, -12.395], [-2.007, 8.074, -12.395], [-0.0, 4.571, -12.1], [-0.0, 10.247, -12.1], [2.006, 7.104, -10.074], [-2.007, 7.104, -10.074], [-0.0, 5.687, -9.933], [-0.0, 11.363, -9.933], [2.007, 8.505, -8.041], [-2.007, 8.505, -8.041], [-0.0, 4.236, -7.988], [-0.0, 9.911, -7.988], [-2.007, 7.095, -6.02], [2.007, 7.095, -6.02], [-4.013, 5.676, -6.02], [0.0, 5.676, -6.02], [0.0, 9.932, -4.013], [0.0, 4.257, -4.013], [-2.007, 8.514, -4.013], [-2.007, 2.838, -4.013], [-2.007, 7.095, -2.007], [2.007, 7.095, -2.007], [-4.013, 5.676, -2.007], [0.0, 5.676, -2.007], [0.0, 9.932, 0.0], [0.0, 4.257, 0.0], [-2.007, 8.514, 0.0], [-2.007, 2.838, 0.0], [-2.007, 7.095, 2.007], [2.007, 7.095, 2.007], [-4.013, 5.676, 2.007], [0.0, 5.676, 2.007], [0.0, 9.932, 4.013], [0.0, 4.257, 4.013], [-2.007, 8.514, 4.013], [-2.007, 2.838, 4.013], [-2.007, 7.095, 6.02], [2.007, 7.095, 6.02], [-4.013, 5.676, 6.02], [0.0, 5.676, 6.02], [-0.001, 4.235, 7.987], [-0.001, 9.911, 7.987], [2.006, 8.504, 8.041], [-2.007, 8.504, 8.041], [-0.001, 11.361, 9.932], [-0.001, 5.685, 9.932], [-2.007, 7.102, 10.073], [2.006, 7.102, 10.073], [-0.001, 10.244, 12.097], [-0.001, 4.569, 12.097], [2.006, 8.071, 12.392], [-2.008, 8.071, 12.392], [-2.008, 4.623, 13.606], [2.006, 4.623, 13.606], [-0.001, 2.675, 13.772], [-0.001, 8.351, 13.772], [-0.001, 0.439, 13.923], [-0.001, 6.115, 13.923], [-2.008, 6.887, 15.178], [2.005, 6.887, 15.178], [-2.008, 3.402, 15.543], [2.005, 3.402, 15.543], [-0.001, 4.723, 15.702], [-0.001, 10.399, 15.702], [-0.002, 2.08, 17.118], [-0.002, 7.756, 17.118], [-2.008, 6.331, 17.388], [2.005, 6.331, 17.388], [-2.008, 4.107, 17.666], [2.005, 4.107, 17.666], [-0.002, 5.655, 18.76], [-0.002, 11.331, 18.76], [-0.002, 3.417, 18.952], [-0.002, 9.092, 18.952], [-2.009, 7.646, 19.246], [2.005, 7.646, 19.246], [-2.009, 4.803, 20.631], [2.005, 4.803, 20.631], [-0.002, 6.253, 20.924], [-0.002, 0.577, 20.924], [-0.002, 2.815, 21.115], [-0.002, 8.491, 21.115], [-2.009, 6.94, 22.209], [2.005, 6.94, 22.209], [-2.009, 3.489, 22.488], [2.005, 3.489, 22.488], [-0.002, 4.915, 22.756], [-0.002, 10.591, 22.756]]}}, {"contact_face": "(001)", "contact_strains_percent": [4.0, -2.9], "area_angstrom2": 68.3, "formula": "Ge78P30Ru60", "electron_barrier_eV": 0.39, "hole_barrier_eV": 0.27, "interface_energy_J_per_m2": 0.48, "k_mesh": [4, 4, 1], "largest_force_eV_per_angstrom": 0.105, "relaxation_settled": true, "thickest_mixed_layer_angstrom": 0.0, "contact_atoms": 90, "contact_atoms_over_3.6_angstrom_from_the_semiconductors": 60, "structure_from_the_learned_potential": {"lattice_angstrom": [[4.013, 5.676, 0.0], [-8.027, 5.676, 0.0], [-4.169, 2.164, 43.534]], "species": ["Ru", "Ru", "Ru", "P", "P", "P", "Ru", "Ru", "Ru", "Ru", "P", "P", "P", "Ru", "Ru", "Ru", "Ru", "Ru", "Ge", "Ge", "Ge", "Ge", "Ge", "Ge", "Ge", "Ge", "Ge", "Ge", "Ge", "Ge", "Ge", "Ge", "Ge", "Ge", "Ge", "Ge", "Ge", "Ge", "Ge", "Ge", "Ge", "Ge", "Ge", "Ge", "Ge", "Ge", "Ge", "Ge", "Ge", "Ge", "Ge", "Ge", "Ge", "Ge", "Ge", "Ge", "Ge", "Ge", "Ge", "Ge", "Ge", "Ge", "Ge", "Ge", "Ge", "Ge", "Ge", "Ge", "Ge", "Ge", "Ge", "Ge", "Ge", "Ge", "Ge", "Ge", "Ge", "Ge", "Ge", "Ge", "Ge", "Ge", "Ge", "Ge", "Ge", "Ge", "Ge", "Ge", "Ge", "Ge", "Ge", "Ge", "Ge", "Ge", "Ge", "Ge", "Ru", "Ru", "Ru", "Ru", "Ru", "P", "P", "P", "Ru", "Ru", "Ru", "Ru", "P", "P", "P", "Ru", "Ru", "Ru", "Ru", "Ru", "Ru", "P", "P", "P", "Ru", "Ru", "Ru", "Ru", "Ru", "Ru", "P", "P", "P", "Ru", "Ru", "Ru", "Ru", "Ru", "Ru", "P", "P", "P", "Ru", "Ru", "Ru", "Ru", "Ru", "Ru", "P", "P", "P", "Ru", "Ru", "Ru", "Ru", "Ru", "Ru", "P", "P", "P", "Ru", "Ru", "Ru", "Ru", "Ru", "Ru", "P", "P", "P", "Ru", "Ru", "Ru"], "cartesian_positions_angstrom": [[-3.204, 6.302, -16.108], [-4.293, 10.117, -15.879], [-1.67, 2.571, -15.87], [0.297, 1.138, -15.618], [-1.159, 4.871, -15.604], [-2.415, 8.638, -15.579], [0.998, 5.539, -15.409], [-4.334, 3.758, -15.403], [-5.655, 7.624, -15.397], [-1.154, 6.886, -14.203], [0.978, 7.654, -14.139], [2.388, 4.079, -14.052], [-4.063, 5.997, -14.022], [-6.253, 5.288, -13.965], [0.295, 3.219, -13.878], [3.016, 6.324, -13.847], [-3.73, 8.382, -13.663], [-2.356, 4.2, -13.654], [-6.086, 7.477, -12.606], [-0.415, 5.169, -12.488], [-3.862, 10.433, -12.234], [-1.373, 2.436, -12.192], [-1.848, 8.088, -12.139], [-4.335, 4.365, -12.1], [0.016, 5.744, -10.111], [-6.043, 7.103, -10.095], [-4.07, 5.683, -10.027], [-1.939, 1.451, -10.01], [-2.038, 7.058, -9.952], [-3.997, 11.309, -9.939], [0.026, 4.292, -8.086], [1.991, 2.83, -8.062], [-4.022, 4.264, -8.037], [-1.99, 2.876, -8.023], [-2.0, 8.511, -8.004], [-4.015, 9.885, -7.984], [-2.007, 7.095, -6.02], [-6.02, 7.095, -6.02], [2.007, 7.095, -6.02], [-4.013, 5.676, -6.02], [-8.027, 5.676, -6.02], [0.0, 5.676, -6.02], [-4.013, 4.257, -4.013], [-4.013, 9.932, -4.013], [0.0, 4.257, -4.013], [-2.007, 8.514, -4.013], [-6.02, 8.514, -4.013], [-2.007, 2.838, -4.013], [-2.007, 7.095, -2.007], [-6.02, 7.095, -2.007], [2.007, 7.095, -2.007], [-4.013, 5.676, -2.007], [-8.027, 5.676, -2.007], [0.0, 5.676, -2.007], [-4.013, 4.257, 0.0], [-4.013, 9.932, 0.0], [0.0, 4.257, 0.0], [-2.007, 8.514, 0.0], [-6.02, 8.514, 0.0], [-2.007, 2.838, 0.0], [-2.007, 7.095, 2.007], [-6.02, 7.095, 2.007], [2.007, 7.095, 2.007], [-4.013, 5.676, 2.007], [-8.027, 5.676, 2.007], [0.0, 5.676, 2.007], [-4.013, 4.257, 4.013], [-4.013, 9.932, 4.013], [0.0, 4.257, 4.013], [-2.007, 8.514, 4.013], [-6.02, 8.514, 4.013], [-2.007, 2.838, 4.013], [-2.007, 7.095, 6.02], [-6.02, 7.095, 6.02], [2.007, 7.095, 6.02], [-4.013, 5.676, 6.02], [-8.027, 5.676, 6.02], [0.0, 5.676, 6.02], [-2.005, 8.563, 7.983], [-4.02, 9.936, 8.003], [-0.017, 4.22, 8.023], [2.016, 2.832, 8.036], [-3.998, 4.267, 8.065], [-2.033, 2.805, 8.085], [-2.017, 7.141, 9.939], [-7.995, 5.714, 9.949], [-0.064, 5.646, 10.008], [-5.96, 7.085, 10.025], [-3.985, 5.673, 10.096], [1.991, 7.026, 10.106], [-5.69, 8.402, 12.098], [-4.164, 10.357, 12.134], [-0.635, 4.656, 12.184], [-2.159, 8.011, 12.236], [-1.588, 1.915, 12.481], [-3.946, 5.282, 12.604], [0.353, 2.892, 13.643], [-2.289, 10.061, 13.668], [-1.003, 6.437, 13.849], [-2.298, 3.868, 13.866], [-3.779, 7.472, 13.964], [-5.968, 6.772, 14.019], [-0.378, 8.682, 14.052], [1.033, 5.106, 14.138], [3.166, 5.876, 14.202], [-4.369, 5.131, 15.397], [2.328, 3.32, 15.401], [1.016, 7.216, 15.414], [-3.606, 9.796, 15.581], [-0.839, 2.208, 15.6], [-2.297, 5.944, 15.62], [-0.335, 4.507, 15.869], [-1.715, 8.318, 15.884], [-6.815, 6.447, 16.103], [-2.804, 3.662, 17.249], [-4.128, 7.365, 16.97], [2.716, 5.625, 16.946], [0.519, 6.971, 17.604], [-4.904, 5.028, 17.598], [1.911, 3.182, 17.619], [-1.621, 6.202, 17.775], [-3.029, 9.921, 17.8], [-0.248, 2.427, 17.796], [0.672, 4.895, 18.757], [-0.811, 8.609, 18.858], [-6.103, 6.735, 18.836], [-1.462, 4.133, 19.018], [-2.974, 7.838, 18.941], [-0.237, 0.295, 18.958], [-2.29, 1.775, 19.491], [-3.633, 5.449, 19.449], [-4.996, 9.238, 19.59], [-0.789, 6.484, 20.684], [-6.211, 4.579, 20.681], [0.524, 2.724, 20.642], [1.219, 5.075, 20.954], [-4.123, 3.204, 20.987], [-5.479, 6.96, 21.004], [-2.0, 3.955, 21.204], [-3.351, 7.674, 21.179], [3.311, 5.846, 21.177], [1.199, 7.24, 22.353], [-4.166, 5.284, 22.328], [2.564, 3.395, 22.356], [-2.047, 6.04, 22.546], [-3.374, 9.845, 22.579], [-0.69, 2.284, 22.528], [0.037, 4.664, 22.852], [-1.37, 8.434, 22.85], [-6.694, 6.52, 22.891], [-2.52, 3.793, 24.085], [-3.858, 7.469, 24.043], [2.856, 5.681, 23.947], [0.823, 7.082, 24.587], [-4.695, 5.112, 24.515], [2.107, 3.276, 24.575], [-1.336, 6.309, 24.672], [-2.815, 10.026, 24.772], [-0.05, 2.51, 24.691], [0.882, 4.998, 25.732], [-0.524, 8.718, 25.756], [-5.906, 6.817, 25.731], [-1.255, 4.218, 25.936], [-2.666, 7.953, 25.934], [-0.041, 0.389, 25.916], [-2.023, 1.881, 26.549], [-3.349, 5.583, 26.281], [-4.853, 9.295, 26.582]]}, "structure_relaxed_in_r2scan": {"lattice_angstrom": [[4.013, 5.676, 0.0], [-8.027, 5.676, 0.0], [-4.217, 2.107, 43.524]], "species": ["Ru", "Ru", "Ru", "P", "P", "P", "Ru", "Ru", "Ru", "Ru", "P", "P", "P", "Ru", "Ru", "Ru", "Ru", "Ru", "Ge", "Ge", "Ge", "Ge", "Ge", "Ge", "Ge", "Ge", "Ge", "Ge", "Ge", "Ge", "Ge", "Ge", "Ge", "Ge", "Ge", "Ge", "Ge", "Ge", "Ge", "Ge", "Ge", "Ge", "Ge", "Ge", "Ge", "Ge", "Ge", "Ge", "Ge", "Ge", "Ge", "Ge", "Ge", "Ge", "Ge", "Ge", "Ge", "Ge", "Ge", "Ge", "Ge", "Ge", "Ge", "Ge", "Ge", "Ge", "Ge", "Ge", "Ge", "Ge", "Ge", "Ge", "Ge", "Ge", "Ge", "Ge", "Ge", "Ge", "Ge", "Ge", "Ge", "Ge", "Ge", "Ge", "Ge", "Ge", "Ge", "Ge", "Ge", "Ge", "Ge", "Ge", "Ge", "Ge", "Ge", "Ge", "Ru", "Ru", "Ru", "Ru", "Ru", "P", "P", "P", "Ru", "Ru", "Ru", "Ru", "P", "P", "P", "Ru", "Ru", "Ru", "Ru", "Ru", "Ru", "P", "P", "P", "Ru", "Ru", "Ru", "Ru", "Ru", "Ru", "P", "P", "P", "Ru", "Ru", "Ru", "Ru", "Ru", "Ru", "P", "P", "P", "Ru", "Ru", "Ru", "Ru", "Ru", "Ru", "P", "P", "P", "Ru", "Ru", "Ru", "Ru", "Ru", "Ru", "P", "P", "P", "Ru", "Ru", "Ru", "Ru", "Ru", "Ru", "P", "P", "P", "Ru", "Ru", "Ru"], "cartesian_positions_angstrom": [[-3.233, 6.318, -16.022], [-4.269, 10.144, -15.813], [-1.667, 2.55, -15.835], [0.296, 1.132, -15.627], [-1.127, 4.893, -15.581], [-2.438, 8.618, -15.57], [1.053, 5.557, -15.365], [-4.365, 3.746, -15.368], [-5.675, 7.646, -15.364], [-1.123, 6.877, -14.171], [0.963, 7.67, -14.121], [2.393, 4.067, -13.993], [-4.104, 5.983, -13.961], [-6.283, 5.301, -13.931], [0.284, 3.241, -13.863], [3.036, 6.328, -13.819], [-3.723, 8.361, -13.619], [-2.39, 4.217, -13.635], [-6.064, 7.501, -12.577], [-0.468, 5.161, -12.436], [-3.887, 10.406, -12.185], [-1.429, 2.434, -12.183], [-1.817, 8.047, -12.114], [-4.364, 4.359, -12.059], [0.018, 5.725, -10.066], [-6.03, 7.101, -10.064], [-4.066, 5.673, -10.0], [-1.942, 1.449, -9.98], [-2.032, 7.047, -9.928], [-3.987, 11.319, -9.915], [0.021, 4.279, -8.053], [1.989, 2.84, -8.045], [-4.027, 4.259, -8.018], [-1.999, 2.879, -8.0], [-2.005, 8.51, -7.993], [-4.015, 9.886, -7.97], [-2.007, 7.095, -6.02], [-6.02, 7.095, -6.02], [2.007, 7.095, -6.02], [-4.013, 5.676, -6.02], [-8.027, 5.676, -6.02], [0.0, 5.676, -6.02], [-4.013, 4.257, -4.013], [-4.013, 9.932, -4.013], [0.0, 4.257, -4.013], [-2.007, 8.514, -4.013], [-6.02, 8.514, -4.013], [-2.007, 2.838, -4.013], [-2.007, 7.095, -2.007], [-6.02, 7.095, -2.007], [2.007, 7.095, -2.007], [-4.013, 5.676, -2.007], [-8.027, 5.676, -2.007], [0.0, 5.676, -2.007], [-4.013, 4.257, 0.0], [-4.013, 9.932, 0.0], [0.0, 4.257, 0.0], [-2.007, 8.514, 0.0], [-6.02, 8.514, 0.0], [-2.007, 2.838, 0.0], [-2.007, 7.095, 2.007], [-6.02, 7.095, 2.007], [2.007, 7.095, 2.007], [-4.013, 5.676, 2.007], [-8.027, 5.676, 2.007], [0.0, 5.676, 2.007], [-4.013, 4.257, 4.013], [-4.013, 9.932, 4.013], [0.0, 4.257, 4.013], [-2.007, 8.514, 4.013], [-6.02, 8.514, 4.013], [-2.007, 2.838, 4.013], [-2.007, 7.095, 6.02], [-6.02, 7.095, 6.02], [2.007, 7.095, 6.02], [-4.013, 5.676, 6.02], [-8.027, 5.676, 6.02], [0.0, 5.676, 6.02], [-2.002, 8.562, 7.97], [-4.012, 9.938, 7.994], [-0.004, 4.218, 8.001], [2.024, 2.837, 8.017], [-3.992, 4.256, 8.045], [-2.024, 2.818, 8.052], [-2.027, 7.13, 9.914], [-7.996, 5.726, 9.927], [-0.059, 5.649, 9.981], [-5.962, 7.1, 10.0], [-3.998, 5.673, 10.064], [1.995, 7.05, 10.067], [-5.662, 8.416, 12.058], [-4.193, 10.402, 12.114], [-0.568, 4.664, 12.185], [-2.123, 8.044, 12.184], [-1.53, 1.94, 12.437], [-3.959, 5.275, 12.577], [0.394, 2.882, 13.638], [-2.285, 10.09, 13.618], [-1.018, 6.448, 13.821], [-2.28, 3.86, 13.864], [-3.739, 7.475, 13.931], [-5.918, 6.79, 13.957], [-0.376, 8.71, 13.992], [1.054, 5.108, 14.121], [3.14, 5.899, 14.169], [-4.345, 5.132, 15.364], [2.37, 3.357, 15.365], [0.966, 7.221, 15.367], [-3.57, 9.838, 15.572], [-0.867, 2.206, 15.588], [-2.29, 5.971, 15.631], [-0.33, 4.55, 15.835], [-1.74, 8.311, 15.812], [-6.786, 6.466, 16.02], [-2.726, 3.69, 17.244], [-4.116, 7.374, 17.068], [2.73, 5.689, 16.997], [0.546, 6.984, 17.556], [-4.871, 5.054, 17.551], [1.938, 3.203, 17.564], [-1.589, 6.245, 17.766], [-2.966, 9.965, 17.791], [-0.191, 2.479, 17.73], [0.675, 4.912, 18.749], [-0.744, 8.632, 18.855], [-6.121, 6.744, 18.873], [-1.432, 4.152, 19.045], [-2.909, 7.911, 18.988], [-0.206, 0.287, 18.994], [-2.195, 1.782, 19.393], [-3.613, 5.486, 19.383], [-4.998, 9.234, 19.538], [-0.774, 6.494, 20.687], [-6.226, 4.559, 20.66], [0.459, 2.741, 20.567], [1.225, 5.045, 20.959], [-4.146, 3.206, 21.008], [-5.51, 6.97, 21.038], [-2.019, 3.944, 21.215], [-3.364, 7.661, 21.187], [3.303, 5.85, 21.208], [1.182, 7.237, 22.337], [-4.178, 5.28, 22.311], [2.54, 3.37, 22.312], [-2.048, 6.016, 22.514], [-3.409, 9.852, 22.562], [-0.684, 2.249, 22.484], [0.03, 4.66, 22.862], [-1.407, 8.403, 22.835], [-6.659, 6.48, 22.954], [-2.598, 3.727, 24.145], [-4.023, 7.44, 24.144], [2.806, 5.654, 23.987], [0.715, 6.98, 24.533], [-4.767, 5.065, 24.48], [2.025, 3.257, 24.524], [-1.449, 6.261, 24.67], [-2.86, 9.982, 24.772], [-0.083, 2.473, 24.652], [0.772, 4.927, 25.732], [-0.604, 8.645, 25.761], [-6.018, 6.734, 25.802], [-1.336, 4.161, 25.974], [-2.737, 7.908, 25.972], [-0.119, 0.337, 25.96], [-2.092, 1.841, 26.452], [-3.48, 5.524, 26.283], [-4.914, 9.201, 26.514]]}}, {"contact_face": "(011)", "contact_strains_percent": [0.5, -2.9], "area_angstrom2": 45.6, "formula": "Ge51P16Ru29", "electron_barrier_eV": 0.6, "hole_barrier_eV": 0.05, "interface_energy_J_per_m2": 0.78, "k_mesh": [6, 4, 1], "largest_force_eV_per_angstrom": 0.119, "relaxation_settled": true, "thickest_mixed_layer_angstrom": 0.0, "contact_atoms": 45, "contact_atoms_over_3.6_angstrom_from_the_semiconductors": 26, "structure_from_the_learned_potential": {"lattice_angstrom": [[0.0, 5.676, 0.0], [-8.027, 0.0, 0.0], [-3.952, 2.435, 38.822]], "species": ["Ru", "Ru", "Ru", "Ru", "P", "Ru", "P", "Ru", "P", "Ru", "P", "Ru", "Ge", "Ge", "Ge", "Ge", "Ge", "Ge", "Ge", "Ge", "Ge", "Ge", "Ge", "Ge", "Ge", "Ge", "Ge", "Ge", "Ge", "Ge", "Ge", "Ge", "Ge", "Ge", "Ge", "Ge", "Ge", "Ge", "Ge", "Ge", "Ge", "Ge", "Ge", "Ge", "Ge", "Ge", "Ge", "Ge", "Ge", "Ge", "Ge", "Ge", "Ge", "Ge", "Ge", "Ge", "Ge", "Ge", "Ge", "Ge", "Ge", "Ge", "Ge", "Ru", "Ru", "Ru", "Ru", "P", "P", "Ru", "P", "P", "Ru", "Ru", "Ru", "Ru", "Ru", "Ru", "P", "P", "P", "P", "Ru", "Ru", "Ru", "Ru", "Ru", "Ru", "Ru", "Ru", "P", "P", "P", "P", "Ru", "Ru"], "cartesian_positions_angstrom": [[-4.353, 2.407, -15.93], [-0.291, 5.581, -15.548], [-7.658, 2.825, -15.242], [-3.574, 5.022, -15.19], [-1.669, 3.995, -14.425], [-2.04, 1.734, -14.398], [-5.953, 4.107, -14.339], [-5.955, 0.779, -14.326], [-0.069, 1.03, -13.469], [-4.266, 2.919, -13.362], [-3.801, 0.647, -13.3], [-7.931, 4.481, -12.961], [-6.379, 2.561, -12.142], [-1.856, 3.038, -11.996], [-3.875, 4.6, -11.723], [-8.013, 5.462, -10.398], [-1.865, 1.427, -10.054], [-6.148, 1.368, -9.982], [-4.004, 0.208, -9.759], [-0.008, 4.333, -8.127], [-1.936, 2.834, -8.032], [-6.082, 2.856, -8.032], [-4.0, 4.209, -7.981], [-6.02, 1.419, -6.02], [-2.007, 1.419, -6.02], [-4.013, 0.0, -6.02], [0.0, 0.0, -6.02], [-4.013, 4.257, -4.013], [0.0, 4.257, -4.013], [-2.007, 2.838, -4.013], [-6.02, 2.838, -4.013], [-2.007, 1.419, -2.007], [-6.02, 1.419, -2.007], [0.0, 0.0, -2.007], [-4.013, 0.0, -2.007], [0.0, 4.257, 0.0], [-4.013, 4.257, 0.0], [-6.02, 2.838, 0.0], [-2.007, 2.838, 0.0], [-6.02, 1.419, 2.007], [-2.007, 1.419, 2.007], [-4.013, 0.0, 2.007], [0.0, 0.0, 2.007], [-4.013, 4.257, 4.013], [0.0, 4.257, 4.013], [-2.007, 2.838, 4.013], [-6.02, 2.838, 4.013], [-2.007, 1.419, 6.02], [-6.02, 1.419, 6.02], [0.0, 0.0, 6.02], [-4.013, 0.0, 6.02], [-4.009, 4.229, 7.993], [-0.011, 4.238, 8.014], [-6.022, 2.829, 8.058], [-2.011, 2.815, 8.068], [-3.997, 5.674, 9.942], [-0.02, 5.71, 9.952], [-6.014, 1.4, 10.071], [-2.018, 1.437, 10.125], [-3.96, 4.537, 12.098], [-8.008, 4.74, 12.176], [-6.096, 1.863, 12.532], [-1.994, 1.993, 12.623], [-5.9, 5.092, 13.495], [-2.021, 5.051, 13.679], [-7.953, 2.932, 13.776], [-4.056, 2.875, 13.9], [-3.972, 0.631, 14.098], [-0.393, 0.775, 14.536], [-6.12, 1.444, 15.274], [-2.227, 3.5, 15.349], [-6.203, 3.75, 15.315], [-4.198, 4.885, 15.851], [-0.657, 2.181, 16.33], [-7.788, 5.204, 16.43], [-3.576, 2.015, 16.671], [-6.169, 3.09, 17.528], [-2.116, 4.126, 17.631], [-1.939, 0.683, 17.634], [-6.071, 0.726, 17.497], [-4.182, 3.386, 18.624], [-0.151, 3.582, 18.692], [0.05, 1.279, 18.76], [-4.21, -0.018, 18.567], [-2.602, 1.979, 19.507], [-6.519, 4.846, 19.695], [-5.504, 1.923, 20.008], [-1.423, 5.023, 20.206], [-7.927, 2.886, 21.029], [-4.008, 4.054, 20.971], [-3.799, 0.643, 21.008], [-7.806, 0.659, 21.109], [-6.022, 3.487, 22.126], [-2.066, 3.616, 22.109], [-1.924, 1.332, 22.177], [-5.807, 0.148, 22.144]]}, "structure_relaxed_in_r2scan": {"lattice_angstrom": [[0.0, 5.676, 0.0], [-8.027, 0.0, 0.0], [-3.891, 2.386, 38.776]], "species": ["Ru", "Ru", "Ru", "Ru", "P", "Ru", "P", "Ru", "P", "Ru", "P", "Ru", "Ge", "Ge", "Ge", "Ge", "Ge", "Ge", "Ge", "Ge", "Ge", "Ge", "Ge", "Ge", "Ge", "Ge", "Ge", "Ge", "Ge", "Ge", "Ge", "Ge", "Ge", "Ge", "Ge", "Ge", "Ge", "Ge", "Ge", "Ge", "Ge", "Ge", "Ge", "Ge", "Ge", "Ge", "Ge", "Ge", "Ge", "Ge", "Ge", "Ge", "Ge", "Ge", "Ge", "Ge", "Ge", "Ge", "Ge", "Ge", "Ge", "Ge", "Ge", "Ru", "Ru", "Ru", "Ru", "P", "P", "Ru", "P", "P", "Ru", "Ru", "Ru", "Ru", "Ru", "Ru", "P", "P", "P", "P", "Ru", "Ru", "Ru", "Ru", "Ru", "Ru", "Ru", "Ru", "P", "P", "P", "P", "Ru", "Ru"], "cartesian_positions_angstrom": [[-4.431, 2.471, -15.921], [-0.375, 5.625, -15.564], [-7.607, 2.8, -15.25], [-3.555, 5.13, -15.211], [-1.694, 4.047, -14.394], [-2.037, 1.811, -14.331], [-5.969, 4.145, -14.311], [-5.94, 0.808, -14.244], [-0.084, 1.024, -13.511], [-4.256, 2.967, -13.398], [-3.778, 0.688, -13.266], [-7.912, 4.484, -12.9], [-6.304, 2.615, -12.091], [-1.844, 3.036, -11.975], [-3.835, 4.621, -11.723], [-8.008, 5.452, -10.413], [-1.853, 1.424, -10.041], [-6.158, 1.369, -9.975], [-4.012, 0.196, -9.737], [-0.01, 4.338, -8.129], [-1.934, 2.836, -8.025], [-6.084, 2.855, -8.024], [-4.001, 4.202, -7.967], [-6.02, 1.419, -6.02], [-2.007, 1.419, -6.02], [-4.013, 0.0, -6.02], [0.0, 0.0, -6.02], [-4.013, 4.257, -4.013], [0.0, 4.257, -4.013], [-2.007, 2.838, -4.013], [-6.02, 2.838, -4.013], [-2.007, 1.419, -2.007], [-6.02, 1.419, -2.007], [0.0, 0.0, -2.007], [-4.013, 0.0, -2.007], [0.0, 4.257, 0.0], [-4.013, 4.257, 0.0], [-6.02, 2.838, 0.0], [-2.007, 2.838, 0.0], [-6.02, 1.419, 2.007], [-2.007, 1.419, 2.007], [-4.013, 0.0, 2.007], [0.0, 0.0, 2.007], [-4.013, 4.257, 4.013], [0.0, 4.257, 4.013], [-2.007, 2.838, 4.013], [-6.02, 2.838, 4.013], [-2.007, 1.419, 6.02], [-6.02, 1.419, 6.02], [0.0, 0.0, 6.02], [-4.013, 0.0, 6.02], [-4.002, 4.228, 7.985], [-0.007, 4.241, 8.006], [-6.018, 2.838, 8.051], [-2.005, 2.824, 8.066], [-4.0, 5.682, 9.924], [-0.022, 5.716, 9.94], [-6.011, 1.414, 10.065], [-2.023, 1.448, 10.132], [-3.916, 4.57, 12.096], [-7.972, 4.732, 12.156], [-6.067, 1.884, 12.52], [-1.983, 2.009, 12.627], [-5.885, 5.106, 13.486], [-1.971, 5.06, 13.683], [-7.925, 2.953, 13.777], [-4.061, 2.919, 13.889], [-3.95, 0.672, 14.091], [-0.35, 0.801, 14.531], [-6.072, 1.435, 15.254], [-2.215, 3.538, 15.356], [-6.199, 3.74, 15.306], [-4.224, 4.915, 15.861], [-0.654, 2.188, 16.328], [-7.77, 5.225, 16.454], [-3.574, 2.037, 16.652], [-6.159, 3.087, 17.508], [-2.1, 4.147, 17.623], [-1.93, 0.713, 17.626], [-6.029, 0.74, 17.486], [-4.162, 3.404, 18.598], [-0.13, 3.601, 18.671], [0.081, 1.299, 18.735], [-4.16, 0.019, 18.566], [-2.547, 2.021, 19.53], [-6.49, 4.858, 19.671], [-5.495, 1.946, 20.007], [-1.43, 5.06, 20.173], [-7.926, 2.911, 20.99], [-3.989, 4.07, 20.943], [-3.774, 0.669, 20.998], [-7.763, 0.674, 21.084], [-6.007, 3.49, 22.076], [-2.041, 3.61, 22.076], [-1.885, 1.334, 22.155], [-5.766, 0.121, 22.132]]}}], "notes_on_the_results": {"notes": ["at electron barriers under 0.28 eV the Fermi level is inside r²SCAN's own conduction band, whose electrons may hold the barrier up", "the search could add or remove atoms at the chemical potentials given, as if from a reservoir, and the interface energy includes what that gained; had the two crystals been their only source, with pure elements left over, the same cells would give 0.63 J/m², or less if those elements reacted in turn"]}, "run_times": ["structure search with the learned potential PET-MAD, 3 runs (96 to 168 atoms): 474 to 747 s each on 16 vCPUs (AMD EPYC).", "r²SCAN relaxation in our DFT code, 3 runs (96 to 168 atoms): 96 to 525 s each on 16 vCPUs (AMD EPYC, Intel Xeon).", "r²SCAN single point in our DFT code (100 atoms): 339 s on 16 vCPUs (AMD EPYC).", "r²SCAN single point in our DFT code (168 atoms): 184 s on 60 vCPUs (AMD EPYC).", "r²SCAN single point in our DFT code (96 atoms): 107 s on 16 vCPUs (AMD EPYC)."]}